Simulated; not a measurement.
{"material": "Pm-3m TbZn(110) on P-3m1 Ta₂C(01-11)", "family": "joints between two conductors", "design": {"substrate": "Ta2C", "film": "TbZn", "fit": 1}, "method": "One abrupt interface between two stoichiometric slabs in vacuum, at 0 K, with the film strained to the substrate. Indices are on the axes of each space group's standard setting. Each crystal was relaxed beforehand in r²SCAN+rVV10 in VASP. The learned potential PET-MAD ranked its faces and endings, and with D3 chose the arrangement, and but for magnetic metals and some other magnets set the film's thinning and inner displacements and each slab's far face, which DFT holds as they are. r²SCAN+rVV10 in our DFT code (PAW, 480 eV, dipole correction) relaxed up to 6 Å on each side of the interface, and the same atoms of each slab alone, for up to three pairs of endings. The values are those of the pair with the highest work of separation less the cost of its two cuts, which is the potential's less what the bare slabs gain in DFT.", "check_against_measurements": {"summary": "The works were compared with published values for 30 pairs. The 6 pairs of solid elements, whose values rest on estimated surface energies, were 0.27 J/m² off (root mean square), but the 24 of a metal on a carbide, nitride or boride, mostly measured as liquid drops and then raised by 28% (the median by which the solid metals' calculated surface energies exceed their liquids' measured surface tensions), were 1.3 J/m² too high on average, and their differences hardly beat predicting none (1.15 against 1.26 J/m²). The work functions of 41 faces, nearly all of elements, were 0.31 eV off, and 0.11 eV too low on average. Works between other compounds, and the distance, are unchecked. About a fifth of the library was added after this comparison: most of its magnets, ordered alloys and semimetals, every crystal of over 24 atoms, and those with Pr, Nd or a noble gas.", "properties": {"work of separation": {"bar": "missed, with an error in a change of 1.18 J/m², against a bar of 0.45 and 1.44 for predicting no change", "least_change_taken_as_resolved": "1.45 J/m²"}, "contact potential": {"bar": "missed, with an error in a change of 0.41 eV, against a bar of 0.30 and 0.82 for predicting no change", "least_change_taken_as_resolved": "0.45 eV"}}}, "known_limit": "Where our DFT code holds a lanthanide's 4f shell in the core, it uses pslibrary's PAW files with an added f projector. That projector was set by agreement with VASP, so a repeat in VASP isn't wholly independent.", "warnings": ["The 4f electrons of Tb are held in the core, as for a trivalent atom, by pslibrary's PAW files with an added f projector that was set by agreement with VASP.", "Nothing tests how far the two crystals would react in time, or whether this interface could be grown. Other faces, endings or oxygen contents can give very different values."], "caution": "Some of these results are doubtful; see the notes after them.", "substrate": {"formula": "Ta2C", "space_group": "P-3m1", "lattice_lengths_A": [3.103, 3.103, 4.935], "face": "(01-11)", "cells_in_the_ending": 1, "outer_planes_before_relaxing": "TaC, Ta at 0.4 Å, TaC at 2.5 Å, Ta at 2.7 Å", "on_the_relaxed_bare_face": "each element's outermost atom lies at a depth of 0.0 Å for C and 0.1 Å for Ta", "bare_work_function_eV": 4.56}, "film": {"formula": "TbZn", "space_group": "Pm-3m", "lattice_lengths_A": [3.546, 3.546, 3.546], "face": "(110)", "cells_in_the_ending": 1, "outer_planes_before_relaxing": "TbZn, TbZn at 2.5 Å", "on_the_relaxed_bare_face": "each element's outermost atom lies at a depth of 0.0 Å for Tb and 0.2 Å for Zn", "note": "The lattice lengths are the unstrained crystal's, and the bare levels the strained film's.", "bare_work_function_eV": 3.61}, "fit": "8 cells of TbZn(110) on 8 of Ta₂C(01-11), with [1-1-3] along [1-213], in 139.5 Å² and 200 atoms; the film is strained by +0.7% and −2.7% in the plane and +0.7% along its normal", "values": {"work_of_separation_J_per_m2": 2.95, "shortest_distance_across_A": 2.09, "contact_potential_eV": -0.95}, "standard_errors": {}, "definitions": {"work_of_separation_J_per_m2": "The energy to part the interface into two relaxed slabs, with the film still strained.", "shortest_distance_across_A": "The shortest distance between an atom of the substrate and one of the film.", "contact_potential_eV": "The film's work function less the substrate's, on the bare faces that join."}, "search": ["the learned potential PET-MAD, with D3's dispersion, relaxed 32 placings, and has a work of separation of 3.09 J/m² for this one", "Ta₂C ends, before relaxing and in one cell of its face, in TaC, Ta at 0.4 Å, TaC at 2.5 Å, Ta at 2.7 Å", "TbZn ends, before relaxing and in one cell of its face, in TbZn, TbZn at 2.5 Å", "the potential has no spin, and was given Y in place of Tb"], "other_endings": [], "bonding": "shortest distance across 2.09 Å (Zn–C, the film's atom first); contacts within 1.17 times their covalent radii and 0.7 Å of both atoms' shortest: Zn–C 2.2 per nm² at 2.09–2.19 Å, Tb–C 3.6 per nm² at 2.51–2.62 Å, Zn–Ta 10.8 per nm² at 2.58–3.27 Å, Tb–Ta 10.0 per nm² at 2.97–3.44 Å", "structure": {"cell_A": [[-3.103, 11.238, 0.0], [-10.859, -5.619, 0.0], [0.0, 0.0, 35.84]], "symbols": "Ta C Ta Ta C Ta Ta C Ta Ta C Ta Ta C Ta Ta C Ta Ta C Ta Ta C Ta Ta C Ta Ta C Ta Ta C Ta Ta C Ta Ta C Ta Ta C Ta Ta C Ta Ta C Ta Ta C Ta Ta C Ta Ta C Ta Ta C Ta Ta C Ta Ta C Ta Ta C Ta Ta C Ta Ta C Ta Ta C Ta Ta C Ta Ta C Ta Ta C Ta Ta C Ta Ta C Ta Ta C Ta Ta C Ta Ta C Ta Ta C Ta Ta C Ta Ta C Ta Ta C Ta Ta C Ta Ta C Ta Tb Zn Tb Zn Tb Zn Tb Zn Tb Zn Tb Zn Tb Zn Tb Zn Tb Zn Tb Zn Tb Zn Tb Zn Tb Zn Tb Zn Tb Zn Tb Zn Tb Zn Tb Zn Tb Zn Tb Zn Tb Zn Tb Zn Tb Zn Tb Zn Tb Zn Tb Zn Tb Zn Tb Zn Tb Zn Tb Zn Tb Zn Tb Zn Tb Zn Tb Zn Tb Zn Tb Zn Tb Zn Tb Zn Tb Zn Tb Zn", "substrate_atoms": 120, "positions_from_the_learned_potential_A": [[-7.75, 6.68, 6.83], [-4.65, -0.39, 6.79], [-6.21, -1.88, 7.09], [-4.65, -0.24, 9.09], [-6.21, -1.76, 9.21], [-7.76, 7.95, 9.39], [-6.21, -1.52, 11.39], [-7.76, 8.19, 11.58], [-9.31, 6.66, 11.77], [-7.77, 8.42, 13.79], [-9.31, 6.89, 14.0], [-6.21, -0.25, 14.12], [-9.34, 7.0, 16.17], [-10.83, 5.44, 16.34], [-4.67, -1.56, 16.42], [-6.2, 1.06, 6.83], [-6.2, 5.23, 6.79], [-7.76, 3.74, 7.09], [-6.21, 5.38, 9.09], [-7.76, 3.86, 9.21], [-6.21, 2.33, 9.39], [-7.76, 4.1, 11.39], [-6.21, 2.57, 11.58], [-7.76, 1.04, 11.77], [-6.2, 2.81, 13.78], [-7.75, 1.27, 13.96], [-7.74, 5.37, 14.08], [-7.74, 1.43, 16.09], [-9.31, -0.03, 16.38], [-6.12, 4.07, 16.42], [-4.65, 6.68, 6.83], [-1.55, -0.39, 6.79], [-6.21, 9.36, 7.09], [-1.55, -0.24, 9.09], [-6.21, 9.48, 9.21], [-4.66, 7.95, 9.39], [-3.1, -1.52, 11.39], [-4.65, 8.19, 11.58], [-6.21, 6.66, 11.77], [-4.66, 8.43, 13.77], [-6.21, 6.9, 13.98], [-3.11, -0.25, 14.07], [-6.24, 7.07, 16.16], [-7.73, 5.51, 16.29], [-4.68, 9.64, 16.39], [-3.1, 1.06, 6.83], [-3.1, 5.23, 6.79], [-4.65, 3.74, 7.09], [-3.1, 5.38, 9.09], [-4.65, 3.86, 9.21], [-3.1, 2.33, 9.39], [-4.65, 4.1, 11.39], [-3.1, 2.57, 11.58], [-4.65, 1.04, 11.77], [-3.1, 2.81, 13.77], [-4.66, 1.28, 13.96], [-4.66, 5.39, 14.11], [-4.62, 1.45, 16.12], [-6.19, -0.06, 16.37], [-3.06, 4.08, 16.36], [-12.41, 1.06, 6.83], [-12.41, 5.23, 6.79], [-3.1, 9.36, 7.09], [-12.41, 5.38, 9.09], [-3.1, 9.48, 9.21], [-12.41, 2.33, 9.39], [-3.1, 9.72, 11.39], [-12.41, 2.57, 11.58], [-3.1, 6.66, 11.77], [-12.41, 2.81, 13.74], [-3.1, 6.9, 13.95], [-3.11, 10.99, 14.08], [-3.07, 7.07, 16.08], [-4.62, 5.58, 16.36], [-12.4, 4.03, 16.32], [-10.86, -4.56, 6.83], [-10.86, -0.39, 6.79], [-1.55, 3.74, 7.09], [-10.86, -0.24, 9.09], [-1.55, 3.86, 9.21], [-10.86, -3.29, 9.39], [-1.55, 4.1, 11.39], [-10.86, -3.05, 11.58], [-1.55, 1.04, 11.77], [-10.86, -2.82, 13.77], [-1.55, 1.27, 13.97], [-1.56, 5.36, 14.05], [-1.53, 1.43, 16.12], [-3.1, -0.1, 16.23], [-10.82, -1.54, 16.36], [-9.31, 1.06, 6.83], [-9.31, 5.23, 6.79], [-10.86, 3.74, 7.09], [-9.31, 5.38, 9.09], [-10.86, 3.86, 9.21], [-9.31, 2.33, 9.39], [-10.86, 4.1, 11.39], [-9.31, 2.57, 11.58], [-10.86, 1.04, 11.77], [-9.3, 2.8, 13.76], [-10.85, 1.27, 13.95], [-10.85, 5.37, 14.09], [-10.89, 1.46, 16.05], [-12.38, -0.07, 16.24], [-9.23, 3.99, 16.36], [-10.86, 6.68, 6.83], [-7.76, -0.39, 6.79], [-9.31, -1.88, 7.09], [-7.76, -0.24, 9.09], [-9.31, -1.76, 9.21], [-7.76, -3.29, 9.39], [-9.31, -1.52, 11.39], [-7.76, -3.05, 11.58], [-9.31, -4.58, 11.77], [-7.76, -2.81, 13.81], [-9.3, -4.35, 13.97], [-9.29, -0.25, 14.12], [-9.34, -4.27, 16.13], [-3.13, 11.09, 16.33], [-7.76, -1.53, 16.59], [-10.87, -2.75, 29.05], [-2.73, 1.46, 28.89], [-2.43, 3.22, 26.47], [-11.16, -4.5, 26.58], [-10.87, -2.75, 23.97], [-2.73, 1.47, 23.97], [-2.38, 3.28, 21.66], [-0.38, 1.08, 21.53], [-11.27, -2.77, 18.99], [-3.02, 0.38, 18.26], [-3.69, 10.59, 29.05], [-6.41, 9.19, 28.89], [-3.02, -0.29, 26.47], [-3.98, 8.84, 26.58], [-3.7, 10.6, 23.97], [-6.41, 9.19, 23.97], [-3.08, -0.29, 21.18], [-4.05, 8.73, 21.18], [-3.24, 10.77, 18.86], [-6.04, 9.07, 18.78], [-5.44, 0.06, 29.05], [-8.16, -1.35, 28.89], [-7.86, 0.41, 26.47], [-5.73, -1.69, 26.58], [-5.44, 0.06, 23.97], [-8.16, -1.34, 23.97], [-7.86, 0.49, 21.61], [-5.82, -1.64, 21.58], [-5.99, 0.28, 18.85], [-8.31, -1.39, 19.37], [-10.29, 0.76, 29.05], [-2.14, 4.98, 28.89], [-12.71, 1.11, 26.47], [-10.58, -0.99, 26.58], [-10.29, 0.76, 23.97], [-2.15, 4.98, 23.97], [-12.64, 1.06, 21.25], [-10.42, -0.98, 21.35], [-9.73, 0.98, 18.79], [-1.73, 5.5, 18.42], [-4.28, 7.08, 29.05], [-6.99, 5.68, 28.89], [-6.7, 7.43, 26.47], [-4.56, 5.33, 26.58], [-4.28, 7.09, 23.97], [-6.99, 5.68, 23.97], [-6.72, 7.41, 21.51], [-4.55, 5.32, 21.53], [-4.55, 6.53, 18.82], [-7.48, 5.5, 18.48], [-9.12, 7.78, 29.05], [-11.84, 6.38, 28.89], [-8.45, -3.1, 26.47], [-9.41, 6.03, 26.58], [-9.13, 7.79, 23.97], [-11.84, 6.38, 23.97], [-8.49, -3.28, 21.46], [-9.42, 5.98, 21.51], [-8.8, 8.11, 19.07], [-8.47, -3.64, 18.48], [-4.86, 3.57, 29.05], [-7.57, 2.17, 28.89], [-7.28, 3.92, 26.47], [-5.15, 1.82, 26.58], [-4.86, 3.57, 23.97], [-7.58, 2.17, 23.97], [-7.23, 3.97, 21.15], [-5.13, 1.81, 21.57], [-4.27, 3.06, 18.98], [-7.52, 2.88, 18.46], [-9.71, 4.27, 29.05], [-12.42, 2.87, 28.89], [-12.13, 4.63, 26.47], [-9.99, 2.52, 26.58], [-9.71, 4.28, 23.97], [-12.42, 2.87, 23.97], [-12.24, 4.5, 21.62], [-9.97, 2.62, 21.42], [-10.5, 4.85, 18.87], [-12.6, 2.49, 18.56]], "relaxed_positions_A": [[-7.75, 6.68, 6.83], [-4.65, -0.39, 6.79], [-6.21, -1.88, 7.09], [-4.65, -0.24, 9.09], [-6.21, -1.76, 9.21], [-7.76, 7.95, 9.39], [-6.21, -1.52, 11.39], [-7.76, 8.19, 11.58], [-9.31, 6.66, 11.77], [-7.76, 8.43, 13.77], [-9.31, 6.89, 13.98], [-6.22, -0.25, 14.13], [-9.34, 7.01, 16.16], [-10.85, 5.46, 16.35], [-4.7, -1.57, 16.42], [-6.2, 1.06, 6.83], [-6.2, 5.23, 6.79], [-7.76, 3.74, 7.09], [-6.21, 5.38, 9.09], [-7.76, 3.86, 9.21], [-6.21, 2.33, 9.39], [-7.76, 4.1, 11.39], [-6.21, 2.57, 11.58], [-7.76, 1.04, 11.77], [-6.2, 2.82, 13.77], [-7.75, 1.28, 13.95], [-7.75, 5.37, 14.1], [-7.75, 1.44, 16.1], [-9.33, -0.02, 16.38], [-6.14, 4.06, 16.46], [-4.65, 6.68, 6.83], [-1.55, -0.39, 6.79], [-6.21, 9.36, 7.09], [-1.55, -0.24, 9.09], [-6.21, 9.48, 9.21], [-4.66, 7.95, 9.39], [-3.1, -1.52, 11.39], [-4.65, 8.19, 11.58], [-6.21, 6.66, 11.77], [-4.66, 8.43, 13.76], [-6.21, 6.9, 13.98], [-3.11, -0.25, 14.07], [-6.24, 7.07, 16.16], [-7.75, 5.52, 16.29], [-4.69, 9.64, 16.38], [-3.1, 1.06, 6.83], [-3.1, 5.23, 6.79], [-4.65, 3.74, 7.09], [-3.1, 5.38, 9.09], [-4.65, 3.86, 9.21], [-3.1, 2.33, 9.39], [-4.65, 4.1, 11.39], [-3.1, 2.57, 11.58], [-4.65, 1.04, 11.77], [-3.1, 2.82, 13.75], [-4.66, 1.27, 13.95], [-4.67, 5.39, 14.12], [-4.63, 1.45, 16.1], [-6.21, -0.04, 16.37], [-3.09, 4.07, 16.37], [-12.41, 1.06, 6.83], [-12.41, 5.23, 6.79], [-3.1, 9.36, 7.09], [-12.41, 5.38, 9.09], [-3.1, 9.48, 9.21], [-12.41, 2.33, 9.39], [-3.1, 9.72, 11.39], [-12.41, 2.57, 11.58], [-3.1, 6.66, 11.77], [-12.42, 2.82, 13.74], [-3.11, 6.89, 13.94], [-3.11, 10.99, 14.09], [-3.08, 7.07, 16.08], [-4.64, 5.59, 16.38], [-12.41, 4.01, 16.33], [-10.86, -4.56, 6.83], [-10.86, -0.39, 6.79], [-1.55, 3.74, 7.09], [-10.86, -0.24, 9.09], [-1.55, 3.86, 9.21], [-10.86, -3.29, 9.39], [-1.55, 4.1, 11.39], [-10.86, -3.05, 11.58], [-1.55, 1.04, 11.77], [-10.86, -2.81, 13.76], [-1.56, 1.27, 13.96], [-1.56, 5.37, 14.06], [-1.55, 1.44, 16.12], [-3.11, -0.1, 16.22], [-10.85, -1.54, 16.39], [-9.31, 1.06, 6.83], [-9.31, 5.23, 6.79], [-10.86, 3.74, 7.09], [-9.31, 5.38, 9.09], [-10.86, 3.86, 9.21], [-9.31, 2.33, 9.39], [-10.86, 4.1, 11.39], [-9.31, 2.57, 11.58], [-10.86, 1.04, 11.77], [-9.3, 2.82, 13.75], [-10.86, 1.27, 13.93], [-10.86, 5.37, 14.1], [-10.89, 1.47, 16.04], [-12.4, -0.06, 16.24], [-9.26, 4.0, 16.37], [-10.86, 6.68, 6.83], [-7.76, -0.39, 6.79], [-9.31, -1.88, 7.09], [-7.76, -0.24, 9.09], [-9.31, -1.76, 9.21], [-7.76, -3.29, 9.39], [-9.31, -1.52, 11.39], [-7.76, -3.05, 11.58], [-9.31, -4.58, 11.77], [-7.77, -2.8, 13.8], [-9.31, -4.35, 13.96], [-9.3, -0.25, 14.12], [-9.35, -4.25, 16.13], [-3.13, 11.1, 16.35], [-7.77, -1.51, 16.59], [-10.88, -2.76, 29.07], [-2.73, 1.45, 28.9], [-2.44, 3.21, 26.48], [-11.17, -4.51, 26.6], [-10.88, -2.76, 23.99], [-2.74, 1.45, 23.99], [-2.37, 3.26, 21.71], [-0.4, 1.05, 21.57], [-11.24, -2.8, 19.04], [-3.03, 0.35, 18.26], [-3.7, 10.58, 29.07], [-6.42, 9.18, 28.9], [-3.02, -0.3, 26.48], [-3.99, 8.83, 26.6], [-3.71, 10.59, 23.99], [-6.42, 9.18, 23.99], [-3.09, -0.33, 21.15], [-4.06, 8.66, 21.09], [-3.23, 10.74, 18.86], [-6.04, 9.06, 18.75], [-5.45, 0.05, 29.07], [-8.16, -1.36, 28.9], [-7.87, 0.4, 26.48], [-5.74, -1.71, 26.6], [-5.45, 0.05, 23.99], [-8.17, -1.35, 23.99], [-7.86, 0.52, 21.62], [-5.88, -1.62, 21.57], [-6.02, 0.35, 18.85], [-8.23, -1.4, 19.45], [-10.3, 0.75, 29.07], [-2.15, 4.96, 28.9], [-12.72, 1.1, 26.48], [-10.58, -1.0, 26.6], [-10.3, 0.75, 23.99], [-2.15, 4.97, 23.99], [-12.62, 1.02, 21.24], [-10.38, -1.02, 21.34], [-9.75, 0.89, 18.78], [-1.74, 5.46, 18.42], [-4.28, 7.07, 29.07], [-7.0, 5.67, 28.9], [-6.71, 7.42, 26.48], [-4.57, 5.32, 26.6], [-4.29, 7.07, 23.99], [-7.0, 5.67, 23.99], [-6.77, 7.37, 21.5], [-4.54, 5.31, 21.56], [-4.57, 6.48, 18.83], [-7.53, 5.51, 18.47], [-9.13, 7.77, 29.07], [-11.85, 6.37, 28.9], [-8.45, -3.11, 26.48], [-9.42, 6.02, 26.6], [-9.13, 7.78, 23.99], [-11.85, 6.37, 23.99], [-8.51, -3.34, 21.49], [-9.46, 5.93, 21.55], [-8.78, 8.14, 19.07], [-8.47, -3.58, 18.46], [-4.87, 3.56, 29.07], [-7.58, 2.15, 28.9], [-7.29, 3.91, 26.48], [-5.15, 1.81, 26.6], [-4.87, 3.56, 23.99], [-7.58, 2.16, 23.99], [-7.21, 3.97, 21.1], [-5.12, 1.81, 21.59], [-4.13, 3.04, 19.01], [-7.63, 2.9, 18.46], [-9.71, 4.26, 29.07], [-12.43, 2.86, 28.9], [-12.14, 4.61, 26.48], [-10.0, 2.51, 26.6], [-9.72, 4.26, 23.99], [-12.43, 2.86, 23.99], [-12.29, 4.44, 21.65], [-9.97, 2.65, 21.37], [-10.55, 4.89, 18.89], [-12.61, 2.46, 18.58]], "largest_force_eV_per_A": 0.051}, "notes_on_the_results": {"warnings": ["The joined cell has rearranged, moving an atom of Zn in TbZn by 1.4 Å, and another search could end elsewhere."]}, "run_times": ["structure search with the learned potential PET-MAD and D3 (200 atoms): 217 s on 16 vCPUs (Intel Xeon).", "r²SCAN+rVV10 relaxation of a slab in our DFT code, 3 runs (80 to 200 atoms): 141 to 668 s each on 16 vCPUs (AMD EPYC, Intel Xeon).", "r²SCAN+rVV10 single point of a slab in our DFT code (200 atoms): 712 s on 60 vCPUs (Intel Xeon).", "r²SCAN+rVV10 single point of a slab in our DFT code, 2 runs (80 to 120 atoms): 150 to 170 s each on 16 vCPUs (AMD EPYC)."]}